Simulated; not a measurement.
{"formula": "Lu2Ti2O7", "space_group": "C2/m", "property": "lattice thermal conductivity", "of": {"temperature_K": 600}, "method": {"name": "the phonons' Boltzmann equation with three-phonon, four-phonon and isotope scattering, and wave-like tunnelling between branches, on forces from r²SCAN", "program": "The DFT code, phono3py 4.13 and FourPhonon 1.3, with our own scripts for the force constants", "known_error": "In our test of r²SCAN near 300 K on 7 crystals with such strongly damped phonons, it was typically a factor of 1.4 from the measured value, and mostly too low."}, "notes": ["The crystal is taken as perfectly ordered, and any mixing of its elements on one kind of site, as in a solid solution, would usually lower the conductivity, and greatly if their masses differ widely.", "The conductivity is a mean over directions, for the perfect lattice as it is at 0 K, whether or not that survives to this temperature.", "The force constants were fitted to the forces in 128 randomly displaced supercells, with Born charges found by perturbation theory with r²SCAN.", "The strongest bonds set the cubic forces' share, which says little of a loosely held atom.", "The carriers' medians are weighted by the heat that each mode carries, and that of the free path needn't be the product of the other two. These medians follow whichever modes still carry the heat, so more scattering can raise them.", "Branches are counted from the lowest at each wavevector.", "The phonons' mesh has 990 wavevectors, and a listed mode's share of the heat is that of all its equivalent wavevectors together. The modes nearest Γ also stand for the longer waves that the mesh misses, so their shares, and those of the lowest frequencies, depend on the mesh. The four-phonon rates are sampled at random, so the lifetime and share of a mode that is scattered mostly that way can be far off.", "Tunnelling between branches is in the conductivity, and is left out of the shares of the heat and of the medians.", "The grains' walls are taken to scatter every phonon. The values by axis within one grain have the bulk crystal's tunnelling.", "Wavevectors q are in the reciprocal axes of the conventional cell.", "The remaining notes are on the crystal's structure and ground state.", "In a wide-gap oxide of Ti, V, Nb, Ta, Mo or W, the gap in r²SCAN is typically 0 to 15% below the measured edge of absorption, by our tests."], "caution": "Some of these results are doubtful; see the notes after them.", "values": {"conductivity_W_per_m_K": 3.0, "conductivity_by_axis_W_per_m_K": {"a": 3.2, "b": 2.8, "c": 2.9}, "isotopically_pure_conductivity_W_per_m_K": 3.0, "conductivity_in_100_nm_grains_W_per_m_K": 2.4, "conductivity_by_axis_within_one_100_nm_grain_W_per_m_K": {"a": 2.7, "b": 2.1, "c": 2.2}, "frequency_below_which_heat_is_carried_in_100_nm_grains_cm-1": {"50%": 65, "90%": 443}, "percent_of_heat_by_the_lowest_three_branches_in_100_nm_grains": 70, "lattice_thermal_diffusivity_mm2_per_s": 1.1, "isochoric_heat_capacity_MJ_per_m3_K": 2.69, "heat_carriers": {"median_free_path_nm": 18, "median_speed_km_per_s": 2.7, "median_lifetime_ps": 6.2, "percent_of_heat_capacity_that_carries_half_the_heat": 0.75}, "frequency_below_which_heat_is_carried_cm-1": {"50%": 53, "90%": 344}, "percent_of_heat_by_frequency_cm-1": {"0 to 100": 78, "100 to 200": 9, "200 to 300": 2, "300 to 400": 3, "400 to 500": 2, "500 to 600": 1, "600 to 700": 1, "over 700": 4}, "percent_of_heat_by_branch": {"1": 35, "2": 24, "3": 18, "4": 2, "5": 2, "6": 1, "7 to 33": 17}, "modes_that_carry_the_most_heat": [{"branch": 1, "at": "q = (0, 1/5, 1/11)", "equivalent_wavevectors": 4, "frequency_cm-1": 22, "speed_km_per_s": 2.8, "lifetime_ps": 54, "percent_of_heat": 3.1}, {"branch": 2, "at": "q = (0, 1/5, 1/11)", "equivalent_wavevectors": 4, "frequency_cm-1": 27, "speed_km_per_s": 3.3, "lifetime_ps": 32, "percent_of_heat": 2.6}, {"branch": 1, "at": "q = (1/9, 0, 0)", "equivalent_wavevectors": 2, "frequency_cm-1": 17, "speed_km_per_s": 3.0, "lifetime_ps": 77, "percent_of_heat": 2.4}, {"branch": 1, "at": "q = (0, 0, 1/11)", "equivalent_wavevectors": 2, "frequency_cm-1": 16, "speed_km_per_s": 2.8, "lifetime_ps": 70, "percent_of_heat": 2.0}, {"branch": 2, "at": "q = (0, 0, 1/11)", "equivalent_wavevectors": 2, "frequency_cm-1": 18, "speed_km_per_s": 3.0, "lifetime_ps": 58, "percent_of_heat": 2.0}, {"branch": 2, "at": "q = (0, 1/5, 0)", "equivalent_wavevectors": 2, "frequency_cm-1": 23, "speed_km_per_s": 3.2, "lifetime_ps": 39, "percent_of_heat": 1.9}, {"branch": 3, "at": "q = (0, 0, 1/11)", "equivalent_wavevectors": 2, "frequency_cm-1": 34, "speed_km_per_s": 5.6, "lifetime_ps": 17, "percent_of_heat": 1.9}, {"branch": 1, "at": "q = (0, 1/5, 0)", "equivalent_wavevectors": 2, "frequency_cm-1": 17, "speed_km_per_s": 2.4, "lifetime_ps": 60, "percent_of_heat": 1.7}], "heat_capacity_weighted_anharmonic_linewidth_percent_of_frequency": 6.3, "cubic_forces_at_classical_thermal_displacements_percent_of_harmonic": 21, "four_phonon_percent_of_heat_carrying_phonons_scattering": 17, "tunnelling_percent_of_conductivity": 18}, "structure": {"cell": {"a": 6.604, "b": 9.221, "c": 5.217, "beta": 100.91}, "sites": [["Lu", "4g", 0, 0.3115, 0], ["Ti", "4i", 0.2488, 0, 0.3995], ["O", "2c", 0, 0, 0.5], ["O", "4i", 0.4271, 0, 0.7246], ["O", "8j", 0.2315, 0.1658, 0.2053]], "relaxed_in": "r²SCAN", "starting_structure": "a calculated one from the Alexandria database"}, "ground_state": {"method": "r²SCAN", "program": "dft", "energy_above_hull_meV_per_atom": 21, "magnetic_order": "none"}, "notes_on_the_results": {"notes": ["The conductivity would be 20% higher without four-phonon scattering, and unchanged in the relaxation-time approximation.", "Our own correction for the longest sound waves, which phono3py's mesh samples poorly, gives 11% of the conductivity.", "Tunnelling isn't calculated again for the mean values without four-phonon scattering, with one isotope of each element and in grains, but is held at 0.53 W/(m K).", "By the fitted force constants, the lowest optical mode at Γ is 103 cm⁻¹, with 86% of its kinetic energy on Lu; and the lowest mode of the waves that double the cell, at q = (1/2, 1/2, 0), is 47 cm⁻¹, with 73% of its kinetic energy on Lu, 14% on Ti and 13% on O.", "At 600 K its phonons are strongly damped. Heat then also shifts their frequencies, which is left out, and can change the value by a third or more.", "A separate calculation of its harmonic spectrum, by frozen waves, found no imaginary mode at its own wavevectors.", "The remaining notes are on the crystal's structure and ground state.", "The crystal lies 21 meV per atom above another structure of this formula, one built by analogy with a form of Tb₂Ti₂O₇, in space group P2_1."]}, "run_times": {"this_property": ["Drawing of randomly displaced supercells: 1 s on 4 vCPUs (Intel Xeon).", "r²SCAN single point, 100 runs: from 12 s (33 atoms, 6 k-points) to 44 s (55 atoms, 6 k-points) on 4 vCPUs (AMD EPYC), summing to 44 min.", "r²SCAN single point, 32 runs: from 10 s to 19 s (both of those: 44 atoms, 12 k-points) on 16 vCPUs (AMD EPYC), summing to 7.2 min.", "r²SCAN DFPT permittivity and Born charges with their ground state (11 atoms, 64 k-points, further k-points of its own for the field's response): 11 s on 16 vCPUs (AMD EPYC).", "phono3py and FourPhonon, phonon Boltzmann transport with three-phonon scattering and randomly sampled four-phonon processes, after a fit of force constants to given forces (11 atoms, 990 three-phonon q-points): 9.3 min on 16 vCPUs (AMD EPYC).", "Together these used 7.4 vCPU-hours."]}}